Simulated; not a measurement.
{"formula": "La2Ti2O7", "space_group": "P2_1", "property": "the electronic and static permittivities, Born charges and optical vibrations at Γ", "method": {"name": "the dielectric response, starting from the crystal as relaxed in r²SCAN", "program": "our DFT code", "run_in": "r²SCAN", "as_run": ["Our DFT code calculated the response to a field and the vibrations at Γ by perturbation theory in r²SCAN, for the relaxed crystal."], "by_quantity": ["birefringence: r²SCAN, of the electrons alone, at long wavelengths; in size", "refractive index: r²SCAN, of the electrons alone, at long wavelengths"], "in_general": "Perturbation theory gives the electronic permittivity and, except in most magnets, the Born charges. Where it can't take the ground state's functional, another stands in. Harmonic vibrations give the ions' part. Against measurements, r²SCAN's electronic permittivity was typically 5% off (HSE06's 2%), at worst 31% high or 66% low, and the top frequency 3%. Across 120 crystals, r²SCAN's static permittivity was typically 4% off below 20, and 21% above. Our DFT code gives the electrons' response and force constants. A repeat uses VASP. Our own scripts take slopes where runs give only forces or Berry phases, impose symmetry and sum rules, find the modes, and apply Gonze and Lee's formulas."}, "notes": ["Our DFT code calculated the response to a field and the vibrations at Γ by perturbation theory in r²SCAN, for the relaxed crystal."], "values": {"electronic_permittivity": 5.17, "static_permittivity": 61.5, "refractive_index": 2.273, "birefringence": 0.11, "lowest_optical_vibration_at_Γ_in_cm⁻¹": 37, "highest_vibration_at_Γ_without_the_longitudinal_shift_in_cm⁻¹": 795, "highest_vibration_at_Γ_with_the_longitudinal_shift_in_cm⁻¹": 823}, "structure": {"cell": {"a": 7.784, "b": 5.564, "c": 13.078, "beta": 98.57}, "sites": [["La", "2a", 0.1474, 0, 0.0819], ["La", "2a", 0.2267, 0.5906, 0.4026], ["La", "2a", 0.2792, 0.0963, 0.6148], ["La", "2a", 0.3505, 0.5429, 0.8894], ["Ti", "2a", 0.0318, 0.5845, 0.6193], ["Ti", "2a", 0.0775, 0.0533, 0.8225], ["Ti", "2a", 0.4168, 0.5491, 0.1741], ["Ti", "2a", 0.4726, 0.0858, 0.379], ["O", "2a", 0.0334, 0.3308, 0.5178], ["O", "2a", 0.0297, 0.8959, 0.686], ["O", "2a", 0.0864, 0.7929, 0.9076], ["O", "2a", 0.1033, 0.3861, 0.7266], ["O", "2a", 0.1216, 0.2734, 0.9303], ["O", "2a", 0.1741, 0.6319, 0.1952], ["O", "2a", 0.2233, 0.0508, 0.3924], ["O", "2a", 0.2733, 0.6612, 0.5932], ["O", "2a", 0.3274, 0.0217, 0.8084], ["O", "2a", 0.3834, 0.2782, 0.1028], ["O", "2a", 0.4033, 0.7633, 0.0611], ["O", "2a", 0.4381, 0.4001, 0.3154], ["O", "2a", 0.476, 0.3302, 0.5197], ["O", "2a", 0.4897, 0.8919, 0.2704]], "relaxed_in": "r²SCAN", "starting_structure": "a measured one from the Crystallography Open Database"}, "notes_on_the_results": {"notes": ["Electronic permittivity ε∞, with the ions held: 5.27 along b, and from 4.87 to 5.36 in the plane of a and c, with a mean of 5.17. Well below the gap and above the vibrations, the mean gives a refractive index of 2.273, and the birefringence is 0.110.", "Born charges in e, as means over directions, with their range over an element's sites: La +4.10 to +4.49, Ti +5.44 to +5.63, O −3.03 to −2.54.", "Static permittivity, with the ions free and the cell held: 52.0 along b, and from 39.2 to 93.4 in the plane of a and c, with a mean of 61.5. Of the 56.3 that the ions add to the mean, 7.45 comes from the vibration at 113 cm⁻¹ (kinetic energy 53% Ti and 39% La), 6.20 from that at 184 cm⁻¹ (44% Ti, 43% O and 14% La) and 5.82 from that at 46 cm⁻¹ (78% La and 15% O). The lowest vibration that adds 0.1 or more is at 37 cm⁻¹ (75% La and 15% O), and adds 4.14. The polar vibrations' mean frequency, weighted by what each adds and taken over inverse squares, is 81 cm⁻¹.", "Optical vibrations at Γ, without the longitudinal shift, run from 37 to 795 cm⁻¹, and number 129. The lowest one's kinetic energy is 75% La and 15% O, and the highest one's 87% O and 13% Ti. With the field that a long polar wave brings, the highest frequency in any direction is 823 cm⁻¹, and that vibration's kinetic energy is 79% O and 20% Ti."]}, "run_times": {"this_calculation": ["Our DFT code, r²SCAN DFPT Γ-point phonons, permittivity and Born charges with their ground state (44 atoms, 18 k-points, further k-points of its own for the field's response): 3.8 min on 16 vCPUs (AMD EPYC).", "Our DFT code, r²SCAN DFPT Γ-point phonons with their ground state (44 atoms, 72 k-points): 27 min on 16 vCPUs (AMD EPYC).", "Together these used 8.3 vCPU-hours."]}}